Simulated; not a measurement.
{"formula": "RuAsTe", "space_group": "P2_1/c", "property": "surface energy and band edges", "of": {"face": "(1 0 0)", "termination": "Te, with Ru at 0.76 Å beneath it as cut"}, "method": {"name": "r²SCAN on a slab, with HSE06 for the band edges that are marked so", "program": "dft", "known_error": "In our tests on ten faces, ionisation energies were on average 0.4 eV off in HSE06 and 0.8 in r²SCAN, and up to 1.1 and 1.7 too low (MgO), and seven faces' affinities 0.3 and 0.4 eV off on average, and up to 0.9 and 1.2; the surface energy is untested."}, "notes": ["The band edges are the crystal's own, and leave out the face's states in the gap.", "The cut breaks 9.8 Ru–Te (2.69 Å) bonds per nm², for the two new faces together.", "The slab is bare and stoichiometric. A learned potential (PET-OMat) chose its cut and starting positions, from which r²SCAN relaxed it, with its middle held. A reconstruction may have been missed.", "The values leave out spin–orbit coupling."], "caution": "The crystal's structure or ground state is in some doubt; see the notes after the results.", "values": {"surface_energy_J_per_m2": 0.87, "ionisation_energy_eV": 5.13, "electron_affinity_eV": 4.06, "ionisation_energy_hse06_eV": 5.41, "electron_affinity_hse06_eV": 3.77, "gap_at_face_eV": 0.36, "empty_surface_states_below_conduction_bottom_eV": 0.72, "tensile_surface_stress_averaged_over_directions_N_per_m": 1.3, "outer_atoms_move_out_from_slab_middle_A": {"Te": 0.04}}, "structure": {"cell": {"a": 6.396, "b": 6.327, "c": 6.439, "beta": 113.39}, "sites": [["Ru", "4e", 0.215, 0.009, 0.2056], ["As", "4e", 0.1462, 0.1436, 0.8309], ["Te", "4e", 0.344, 0.6247, 0.134]], "relaxed_in": "r²SCAN", "starting_structure": "a calculated one from the Materials Project", "slab": {"atoms": 36, "thickness_A": 17.6, "surface_cell": {"a": 6.33, "b": 6.44, "gamma": 90.0}}}, "ground_state": {"method": "r²SCAN", "program": "dft", "energy_above_hull_meV_per_atom": 0, "magnetic_order": "none"}, "notes_on_the_results": {"notes": ["The band edges in HSE06 rest on its gap for the crystal, of 1.64 eV. In our tests on eight semiconductors of Ru or Ir, HSE06's gaps were 0.3 eV wider than measured on average, and r²SCAN's were the nearer in six.", "The remaining notes are on the crystal's structure and ground state.", "Without spin–orbit coupling, a narrow gap in r²SCAN of a compound of Sb, Te, Hg or Tl can be too wide as well as too narrow."]}, "run_times": {"this_property": ["The learned potential PET-OMat, first guess at the structure, which DFT may not use (12 atoms): 9 s on 4 vCPUs (AMD EPYC).", "The learned potential PET-OMat, screening and relaxations of candidate slabs, 3 runs (at most 128 atoms): from 62 s (1 face) to 2.8 min (14 faces) on 16 vCPUs (AMD EPYC), summing to 4.9 min.", "r²SCAN relaxation in a fixed cell, 2 runs (cell with vacuum, 5 steps): 59 s (24 atoms, 9 k-points) and 99 s (36 atoms, 16 k-points) on 4 vCPUs.", "r²SCAN relaxation in a fixed cell (24 atoms, 9 k-points, cell with vacuum, 6 steps): 12 s on 16 vCPUs (AMD EPYC).", "r²SCAN relaxation in a fixed cell (24 atoms, 36 k-points, cell with vacuum, 6 steps): 4 s on one H100 GPU.", "r²SCAN single point, 3 runs: from 14 s (12 atoms, 150 k-points) to 43 s (24 atoms, 25 k-points, cell with vacuum) on 4 vCPUs, summing to 81 s.", "r²SCAN single point (36 atoms, 25 k-points, cell with vacuum): 24 s on 16 vCPUs (AMD EPYC).", "r²SCAN single point, 2 runs: 3 s (12 atoms, 891 k-points) and 4 s (24 atoms, 81 k-points, cell with vacuum) on one H100 GPU.", "r²SCAN single point with band energies, 2 runs: 11 s (12 atoms, 36 k-points, bands at 1 k-point) and 3.3 min (36 atoms, 25 k-points, bands at 16 k-points, cell with vacuum) on 4 vCPUs.", "HSE06 single point with band energies (12 atoms, 72 k-points, bands at 6 k-points): 39 s on 16 vCPUs (AMD EPYC).", "r²SCAN single point with band energies (12 atoms, 72 k-points, bands at 1 k-point): 15 s on 4 vCPUs (AMD EPYC).", "r²SCAN single point with band energies (36 atoms, 25 k-points, bands at 20 k-points, cell with vacuum): 57 s on 16 vCPUs (AMD EPYC).", "r²SCAN single point, 2 runs (24 atoms, 9 k-points, cell with vacuum): 24 to 27 s each on 4 vCPUs (AMD EPYC).", "r²SCAN single point, 4 runs (cell with vacuum): from 14 s (24 atoms, 16 k-points) to 73 s (36 atoms, 81 k-points) on 16 vCPUs (AMD EPYC), summing to 2.5 min.", "HSE06 single point, 3 runs (24 atoms, cell with vacuum): from 45 s (9 k-points) to 2.1 min (16 k-points) on 16 vCPUs (AMD EPYC), summing to 4.0 min.", "r²SCAN relaxation in a fixed cell, 3 runs (cell with vacuum): from 17 s (24 atoms, 9 k-points, 5 steps) to 62 s (36 atoms, 36 k-points, 4 steps) on 16 vCPUs (AMD EPYC), summing to 2.0 min.", "Together these used 4.8 vCPU-hours and 11 s of an H100.", "These runs were for 3 cuts of its faces together."]}}